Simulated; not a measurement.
{"material": "amorphous C₈₃Si₁₇ at 2.499 g/cm³", "nominal_atomic_percent": {"C": 83.0, "Si": 17.0}, "how_its_cells_were_made": "Learned potentials (NEPs) cooled 6 melts of about 100 atoms (starting temperature 4100 to 4800 K) at 36 to 670 K/ps, at the stated density. Of several coolings of each, the amorphous one of lowest energy was annealed by the learned potential PET-MAD. The amorphous ones were 5 from NEP89. VASP, in r²SCAN+rVV10 without spin, then relaxed each glass's atoms at 0 K. Springs hindered gas molecules from forming while it was hot. The density is an input. So fast a quench leaves far more dangling bonds than a real film has, and the composition may really crystallise or unmix.", "remarks": ["Some of these results are doubtful; see the notes after them."], "cell": "Number 4 of 5. One cell's values scatter about the glass's.", "atoms_in_the_cell": {"C": 83, "Si": 17}, "structure": {"method": "A learned potential's quench, last relaxed in r²SCAN+rVV10 by our DFT code.", "cubic_cell_side_angstrom": 9.932, "positions_angstrom": {"C": [[0.15, 0.13, 9.08], [6.58, 6.08, 4.49], [0.79, 2.0, 2.6], [8.02, 8.53, 0.26], [4.63, 8.99, 0.01], [2.67, 7.6, 1.97], [8.63, 7.52, 1.1], [8.78, 6.18, 0.57], [5.74, 5.56, 7.89], [3.83, 0.48, 6.62], [9.87, 0.85, 2.21], [2.07, 8.82, 1.67], [8.67, 3.32, 8.81], [0.93, 4.48, 3.02], [2.22, 4.29, 7.79], [5.44, 3.15, 4.66], [7.9, 9.91, 6.44], [6.24, 6.2, 3.04], [2.51, 0.19, 8.69], [7.13, 0.48, 3.87], [6.11, 8.59, 4.92], [9.08, 2.89, 0.17], [5.97, 3.32, 7.14], [2.5, 8.47, 6.85], [5.53, 5.35, 0.72], [0.15, 9.74, 7.71], [0.08, 5.6, 2.6], [2.99, 2.48, 9.51], [2.14, 7.14, 7.13], [8.97, 7.85, 2.46], [1.63, 6.15, 6.12], [7.05, 9.64, 5.11], [5.89, 2.92, 0.47], [4.87, 1.36, 6.28], [5.28, 7.94, 0.79], [9.72, 6.85, 3.19], [4.99, 8.78, 3.86], [8.35, 7.05, 8.3], [8.75, 6.9, 6.9], [4.88, 1.12, 1.6], [0.1, 2.71, 7.01], [6.38, 7.21, 5.3], [0.45, 3.36, 2.29], [1.2, 2.14, 7.73], [4.73, 2.66, 1.44], [2.45, 6.58, 8.4], [5.75, 5.21, 2.21], [6.5, 1.05, 8.2], [5.57, 6.69, 0.14], [2.77, 0.56, 5.73], [7.83, 1.27, 7.37], [4.41, 8.74, 8.56], [4.2, 0.41, 0.49], [1.92, 1.52, 3.23], [9.34, 5.19, 1.4], [6.04, 4.27, 8.29], [1.34, 4.78, 6.73], [2.85, 5.25, 8.57], [8.71, 2.29, 7.62], [2.25, 7.23, 9.62], [5.24, 7.82, 7.87], [9.21, 9.28, 6.66], [5.7, 1.94, 7.27], [8.57, 5.91, 9.11], [3.41, 9.41, 7.7], [9.32, 7.9, 6.16], [1.23, 0.73, 8.13], [3.28, 1.08, 9.57], [6.1, 3.82, 5.72], [6.97, 4.93, 5.42], [1.68, 8.65, 4.46], [5.96, 4.14, 9.75], [3.53, 3.25, 0.61], [9.51, 3.77, 1.21], [2.18, 2.96, 8.31], [2.7, 6.65, 0.89], [7.7, 9.89, 0.83], [7.89, 8.27, 8.85], [5.62, 6.67, 8.69], [2.18, 9.22, 5.69], [0.18, 4.02, 6.47], [4.75, 1.93, 4.92], [8.52, 4.66, 8.4]], "Si": [[9.23, 1.03, 0.5], [0.53, 7.25, 4.87], [8.51, 5.07, 6.52], [4.89, 3.77, 2.98], [6.7, 9.14, 7.76], [5.97, 7.98, 2.46], [1.36, 9.77, 2.97], [2.86, 2.04, 4.62], [2.62, 4.22, 3.88], [6.38, 1.18, 0.19], [3.48, 5.05, 0.37], [5.18, 6.54, 6.48], [1.62, 8.93, 9.84], [8.29, 9.76, 2.63], [5.34, 0.62, 3.35], [3.31, 7.78, 3.76], [3.31, 5.96, 5.18]]}}, "density": {"method": "It's an input.", "g_per_cm3": 2.5}, "pressure": {"method": "The static pressure at that density, in r²SCAN+rVV10 by our DFT code.", "known_error": "It was within 1.5 GPa of VASP's in 19 films. It depends on the quench, and isn't a prediction of a deposited film's stress.", "gpa": 0.2}, "thermal_conductivity": {"method": "Calculated by the harmonic theory of Allen and Feldman, in r²SCAN+rVV10 without spin, by our plane-wave PAW DFT code. That relaxed the cell's atoms again at its volume, to 0.003 eV/Å, and found its force constants by perturbation theory, at 500 eV and the k-point (¼, ¼, ¼). They were interpolated to 4×4×4 wavevectors. The long-ranged forces of the Born charges are left out in this cell, where the filled and empty levels at that k-point, which may be a defect's, lie within 0.5 eV, and the levels there are smeared by 0.05 eV. A mode's diffusivity sums its couplings to the others by the heat flux, and we gave that sum's delta function a Gaussian's standard deviation of 2.3 meV, which is four spacings of the lower half of the modes. The modes have Bose–Einstein statistics, and the structure is frozen at every temperature. Anharmonicity, the long free paths of sound waves, any electrons' heat and a film's interfaces are left out.", "known_error": "It failed its check, and can read far too low. For 17 films of silicon nitride, silicon and carbon at room temperature, it gave a median 0.7 of the measured value, and 0.4 to 1.0 for eight in ten. It told them apart no better than one constant does. Hydrogenated silicon came out at a third of the measured value, and a bulk diamond-like carbon at under a tenth. Three carbon films read 0.8 to 1.5 at room temperature, and 0.4 to 0.9 at 100 K.", "cautions": ["Some of these results are doubtful; see the notes after them."], "at_300_k_w_per_m_k": 1.36, "along_x_y_and_z_at_300_k_w_per_m_k": [0.807, 1.93, 1.34], "by_temperature_w_per_m_k": {"100 K": 0.457, "150 K": 0.76, "200 K": 1.01, "250 K": 1.21, "300 K": 1.36, "400 K": 1.57, "500 K": 1.69, "600 K": 1.77}, "notes_on_the_results": {"cautions": ["In this cell, halving or doubling the Gaussian changes the value at 100 K by 18%."]}}, "notes_on_the_results": {"remarks": ["1 of the 6 melts ended with crystallites or stacked layers, and is left out."]}, "run_times": ["r²SCAN+rVV10 relaxation, perturbation theory and Allen–Feldman sums in our DFT code (100 atoms): 441 s on 16 vCPUs (AMD EPYC)."]}